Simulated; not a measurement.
{"series": "The Zr vacancy on Zr2Si (CuAl2 type)", "what_changes": "the face", "about": "These values are gathered from the members' own records, and the series may have further members that aren't given here. A pair of members is compared in the methods that have both. The methods disagree on it if two put it in opposite orders, each by more than any stated margin, and it's otherwise too close to tell if one is within that margin. Signs are counted likewise. A percentage is null where the mean size is within the margin. Agreement between methods doesn't show that they're right.", "quantities": [{"quantity": "its migration barrier in the easiest direction, in eV", "methods_and_checks": ["Plane-wave DFT, on the structures of each member's meta-GGA, which began from a learned potential's search. PBEsol and RPBE are single points. A migration barrier is the highest saddle of the lowest route found on which the defect advances without end, over the lowest form that has the same atoms, which needn't lie on that route. The faces are bare and relaxed, and are ideal cuts unless a note says otherwise. A plane's energy here is the mean of an ideal cut's two sides, so a single face of another plane can be lower. This method missed its lab check. The main method differed from 11 measured barriers of a metal's own adatom, on faces of Al, Cu, Ir, Rh and W, by 22% on average (9 too high), and gave no value for 1 more. Our limit for passing is 20%. Vacancies, formation energies and compounds' faces are unchecked."], "members": [{"member": "(101)"}, {"member": "(110)"}, {"member": "(211)"}]}, {"quantity": "its activation energy in the easiest direction, with its effective formation from the bulk at the exact composition, in eV", "methods_and_checks": ["Plane-wave DFT, on the structures of each member's meta-GGA, which began from a learned potential's search. PBEsol and RPBE are single points. A migration barrier is the highest saddle of the lowest route found on which the defect advances without end, over the lowest form that has the same atoms, which needn't lie on that route. The faces are bare and relaxed, and are ideal cuts unless a note says otherwise. A plane's energy here is the mean of an ideal cut's two sides, so a single face of another plane can be lower. This method missed its lab check. The main method differed from 11 measured barriers of a metal's own adatom, on faces of Al, Cu, Ir, Rh and W, by 22% on average (9 too high), and gave no value for 1 more. Our limit for passing is 20%. Vacancies, formation energies and compounds' faces are unchecked."], "members": [{"member": "(101)"}, {"member": "(110)"}, {"member": "(211)"}]}]}